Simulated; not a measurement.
{"formula": "LaMnInSe3", "space_group": "P2_1/m", "property": "refractive index and optical absorption", "method": {"name": "r²SCAN+rVV10 by independent particles, moved to HSE06's gap, without excitons, local fields, phonons or spin–orbit coupling", "program": "dft", "known_error": "We have no test on magnets, and in our tests on 54 other crystals with direct gaps over 1.2 eV, it missed the refractive index measured below the gap by 3% on average."}, "notes": ["In a magnet one shift for all transitions is crude, and those within an ion's own shell, which colour many such crystals, are missing. r²SCAN+rVV10 misplaces the f levels of La, so the transitions from or to them are unreliable.", "Spin–orbit coupling, which is left out, may change the gap and this spectrum.", "The onsets share the error of HSE06's gap. In our tests on eight chalcogenides of divalent manganese, HSE06 missed the measured gap by 0.3 eV on average, and was about 1 eV too narrow in the one oxide.", "The remaining notes are on the crystal's structure and ground state.", "Without a U, the gap in r²SCAN+rVV10 of a compound with moments on an open d shell can be several times too narrow.", "r²SCAN+rVV10 can choose the wrong magnetic order, or give one to a crystal that really has none."], "caution": "Some of these results are doubtful; see the notes after them.", "structure": {"cell": {"a": 7.703, "b": 4.303, "c": 10.057, "beta": 98.19}, "sites": [["La", "2e", 0.2364, 0.25, 0.4151], ["Mn", "2e", 0.9668, 0.25, 0.8909], ["In", "2e", 0.6178, 0.25, 0.1665], ["Se", "2e", 0.0385, 0.25, 0.6571], ["Se", "2e", 0.2034, 0.25, 0.0892], ["Se", "2e", 0.5145, 0.25, 0.6577]], "relaxed_in": "r²SCAN+rVV10", "starting_structure": "a calculated one from the Open Quantum Materials Database"}, "values": {"refractive_index_at_long_wavelengths": 2.79, "electronic_permittivity": 7.81, "refractive_index_at_589_nm": 3.17, "refractive_index_at_589_nm_by_polarisation": {"along b": 3.11, "at 26° from c": 3.15, "at 17° from a": 3.25}, "birefringence_at_long_wavelengths": 0.064, "birefringence_at_589_nm": 0.148, "abbe_number": null, "onset_of_direct_absorption_at_1_per_μm_eV": 2.36, "onset_above_band_gap_eV": 0.43, "onset_of_direct_absorption_at_10_per_μm_eV": 2.76, "direct_absorption_at_589_nm_per_μm": 0.11, "efficiency_of_an_ideal_solar_cell_0.5_μm_thick_by_direct_absorption_percent": 13.4}, "ground_state": {"method": "r²SCAN+rVV10", "program": "dft", "energy_above_hull_meV_per_atom": 65, "magnetic_order": "antiferromagnetic"}, "notes_on_the_results": {"notes": ["Every transition is moved up by 0.52 eV, which makes the least direct gap 2.10 eV, as in HSE06. The band gap in HSE06 is 1.93 eV, and without phonons nothing is absorbed between the two.", "The transition across r²SCAN+rVV10's least direct gap is weak: its Kane energy 2|p|²/m is 0.07 eV, as a mean over polarisations. The first transition at that point whose mean Kane energy is 1 eV or more lies 0.92 eV higher.", "Some polarisation reaches 1 per μm at 2.27 eV, and at 2.51 eV all of them do, a spread of 0.24 eV. The first polarisation lies at 38° from a and the last along b, 90° apart.", "Up to 9 eV, the mean ε₂, smoothed by 0.1 eV, has a peak of 11 at 4.3 eV.", "Light of 589 nm lies above the direct gap, so the index there is the real part of a complex one, which we haven't tested and which can change fast with the wavelength. The mean index rises by 0.4523 from 656 to 486 nm, for an Abbe number of 4.8, which doesn't count, since the crystal absorbs at or near those wavelengths.", "Sunlight (AM1.5G) offers 16.3 mA/cm² above the band gap of 1.93 eV, of which a film 500 nm thick on a mirror, with no reflection at its front, absorbs 9.0 by direct transitions. With only the radiative loss of a perfect absorber with that gap, a film's efficiency would be 13.4%."]}, "run_times": {"this_property": ["HSE06 single point with band energies (24 atoms, 12 k-points, bands at 5 k-points, spin-polarised): 53 s on 32 vCPUs (AMD EPYC).", "PBEsol+U single point (24 atoms, 6 k-points, spin-polarised): 19 s on 4 vCPUs (AMD EPYC).", "HSE06 single point (24 atoms, 12 k-points, spin-polarised): 39 s on 32 vCPUs (AMD EPYC).", "r²SCAN+rVV10 single point with independent-particle optics (24 atoms, 60 k-points, 30-point k-mesh for the optics, 360 bands, k·p interpolation between the k-points, spin-polarised): 2.8 min on 16 vCPUs (AMD EPYC).", "r²SCAN+rVV10 single point with independent-particle optics (24 atoms, 60 k-points, 1 k-point for the optics, 112 empty bands, spin-polarised): 96 s on 16 vCPUs (AMD EPYC).", "Together these used 2.0 vCPU-hours."]}}